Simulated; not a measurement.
{"material": "amorphous SiO₂/largely crystalline HfO₂ with an oxide layer of 75% Sc and 25% Be", "family": "dipole layers between amorphous silica and largely crystalline hafnia", "design": {"dopant": "Be", "codopant": "Sc", "share": 75}, "added_cations_1e14_per_cm2": {"Be": 1.81, "Sc": 5.44}, "method": "Learned potentials made this structure. NEP89 quenched the two films, and PET-MAD relaxed them, and then, with every mass set to 25 u, melted the middle of the stack at 5000 K, held it at 3200 K for 4.5 ps, cooled it to 1400 K in 9 ps and then to 100 K, and relaxed it. r²SCAN at 500 eV (PAW, Γ point, dipole correction) then relaxed it for up to 12 steps, towards 0.12 eV/Å. Atoms tagged 0 stayed where the potentials put them, and those tagged 2 moved as one body. The undoped stacks' and crystalline oxides' values were calculated beforehand in the DFT code, with the same PAW files. A threshold shift is the vacuum step of a blank, which is the same stack with a layer of HfO₂, less this stack's.", "check_against_measurements": "This method missed its check: for six elements, differences between mean shifts were 0.32 V off, where 0.25 was allowed and predicting no change gives 0.44. That supports a large change's direction, and not its size. The other quantities are unchecked. No measured shift was compared for Be. Measured with Sc alone, in other stacks: −0.05 V for a whole film of its oxide, with fixed charge taken out (Adachi et al., ECS Transactions 11(4), 157, 2007).", "limits": "There is no silicon channel, gate metal or fixed charge, and the layer was put at the interface by hand. The potentials have no explicit long-range electrostatics. PET-MAD's energies favour large dipoles more than r²SCAN's do, so it probably exaggerates differences between layers. The slab's free faces can set its gap. The melt's height is fixed by an assumed volume for each oxide, which the added thickness mostly repeats.", "note": "This is one small glass. Its step scatters from glass to glass by 0.6 to 1.2 V, depending on the layer, so only the mean of many is a prediction. A state's shares are as the DFT code divides it among the atoms, and another division would give other shares.", "zero_of_the_shifts": "The blank only adds HfO₂ to HfO₂, which should shift nothing, yet its vacuum step lies 0.26 ± 0.05 V from that of the stack with no layer, for an unknown cause. So the zero of these shifts is unsure by about that much, and those from the blank were mostly more negative than the measured ones. This layer's mean shift is negative from the blank and positive from the stack with no layer, so the calculation doesn't show which way it moves a threshold.", "threshold_shift_of_all_cells_V": {"mean": -0.103, "standard_error": 0.061, "cells": 128, "mean_from_the_stack_with_no_layer": 0.162}, "r2SCAN": {"vacuum_step_hafnia_less_silica_eV": -1.185, "slab_gap_eV": 4.254, "highest_filled_state_shares": {"Si": 0.0, "O": 0.95, "Hf": 0.04, "Sc": 0.0, "Be": 0.0}, "lowest_empty_state_shares": {"Si": 0.01, "O": 0.27, "Hf": 0.15, "Sc": 0.57, "Be": 0.0}, "threshold_shift_V": 0.334, "largest_force_left_eV_per_angstrom": 0.078, "dopants": {"Be": {"effective_coordination_number": 3.2, "oxygen_bond_angstrom": 1.591, "share_of_its_oxygens_on_Si": 0.71, "share_of_its_oxygens_on_Hf": 0.29}, "Sc": {"effective_coordination_number": 4.47, "oxygen_bond_angstrom": 2.076, "share_of_its_oxygens_on_Si": 0.33, "share_of_its_oxygens_on_Hf": 0.67}}, "Si_O_Si_bridges": 42, "oxygens_on_one_Si": 12, "O_O_bonds": 0}, "structure_from_the_learned_potentials": {"cell_angstrom": [10.5, 10.5, 29.0], "elements": "Si O Si O O O O O O Si O O O O Si Si O Si O Si O O O O Si O Si Si O O Si O O Si Si Si O O O Si O Si O O O Si Si Si Si O O O O O O O O O O O Si Si O O Si O O Si O O O O O O O Hf Hf O O Hf O O O Hf O O Hf O Hf O O Hf O Hf O O Hf Hf O O Hf O O Hf O O O O Hf Hf Hf O O O O O Hf O Hf O O O O O O O O Hf Hf O O O Hf Hf Hf O O O O O O Hf Hf O Sc Sc Be O Sc O Sc Sc O Be O O Sc O O O O O O", "tags": "0001010000110101000111100111100111110110010100100001100100011101111000111121211111212121212121111122121121212222111221222221121112212212122212221111111111111111111", "positions_angstrom": [[9.522, 5.212, 6.692], [1.116, 10.161, 7.903], [8.882, 2.516, 6.686], [1.41, 8.096, 10.064], [2.77, 6.05, 5.86], [7.159, 0.788, 13.107], [8.828, 3.955, 5.908], [6.67, 3.954, 9.258], [2.35, 8.626, 5.978], [1.227, 9.735, 6.313], [8.558, 7.787, 12.917], [9.098, 4.354, 10.418], [7.623, 1.512, 6.418], [4.099, 8.333, 10.271], [9.323, 7.994, 6.632], [3.448, 4.42, 9.411], [2.025, 3.406, 5.597], [4.542, 7.228, 9.143], [2.175, 1.933, 7.648], [2.668, 9.106, 10.432], [8.716, 1.269, 10.91], [0.924, 1.852, 9.894], [2.613, 1.827, 11.915], [5.944, 7.46, 8.324], [6.15, 8.318, 6.944], [2.541, 9.592, 11.981], [9.535, 4.067, 11.93], [10.343, 8.207, 9.635], [2.765, 0.024, 9.628], [8.635, 5.38, 8.06], [1.447, 2.0, 6.191], [7.704, 9.453, 10.97], [9.792, 0.944, 13.437], [7.964, 7.848, 11.376], [4.688, 3.938, 14.727], [1.624, 2.763, 11.053], [1.71, 0.561, 5.47], [4.258, 3.062, 9.582], [5.696, 2.815, 14.054], [3.375, 7.465, 6.428], [9.518, 6.581, 5.85], [8.535, 1.462, 12.545], [7.717, 8.217, 6.524], [4.323, 5.745, 9.758], [3.365, 7.484, 8.054], [2.111, 4.739, 6.574], [9.348, 6.622, 13.716], [8.258, 4.146, 9.035], [6.875, 0.624, 7.585], [3.033, 4.495, 7.869], [9.944, 7.774, 8.138], [6.439, 7.483, 11.588], [8.343, 5.842, 14.779], [5.924, 9.937, 7.037], [8.842, 2.826, 8.283], [10.044, 9.768, 9.949], [4.935, 7.755, 5.973], [0.576, 4.932, 7.072], [10.242, 9.147, 5.944], [10.497, 7.37, 14.531], [8.59, 10.446, 10.004], [5.796, 2.65, 9.747], [5.98, 1.523, 8.577], [9.229, 7.34, 10.488], [3.147, 0.455, 12.633], [0.502, 3.316, 12.118], [9.881, 5.435, 12.743], [1.67, 0.915, 8.8], [10.326, 1.927, 6.314], [8.086, 10.448, 8.43], [2.197, 4.154, 10.428], [2.763, 0.491, 14.191], [6.733, 1.303, 17.782], [9.804, 9.184, 18.425], [1.342, 4.647, 23.525], [10.166, 1.336, 15.362], [8.348, 6.092, 21.995], [8.293, 8.596, 16.334], [5.036, 1.047, 19.758], [8.315, 10.34, 17.619], [1.48, 2.303, 15.732], [1.117, 1.138, 19.771], [6.59, 2.256, 21.519], [10.003, 2.361, 19.395], [1.336, 2.203, 23.463], [2.968, 0.389, 17.538], [3.091, 3.499, 23.102], [1.4, 7.569, 17.541], [6.592, 3.506, 23.106], [8.349, 3.606, 19.673], [4.845, 9.897, 23.522], [1.143, 10.282, 18.313], [10.089, 7.499, 21.504], [2.981, 7.345, 19.318], [10.001, 1.213, 17.702], [4.427, 8.558, 18.552], [8.251, 4.951, 18.188], [10.269, 8.107, 16.33], [6.595, 10.226, 21.709], [8.348, 9.904, 23.52], [5.012, 10.432, 18.106], [3.095, 4.97, 21.71], [8.216, 6.512, 19.748], [6.408, 7.509, 19.336], [10.092, 10.225, 21.698], [10.383, 4.003, 18.266], [3.09, 2.249, 21.514], [6.801, 9.348, 18.593], [4.846, 0.84, 22.0], [10.095, 8.752, 23.088], [1.343, 0.837, 21.987], [10.084, 2.253, 21.508], [8.452, 3.11, 12.644], [8.251, 0.848, 15.809], [9.702, 6.388, 17.583], [8.344, 2.211, 23.471], [4.846, 6.088, 21.998], [5.311, 5.342, 15.3], [3.097, 8.751, 23.092], [6.606, 7.504, 21.513], [3.099, 7.497, 21.509], [3.097, 10.222, 21.701], [4.839, 4.649, 23.53], [4.83, 6.417, 19.901], [3.173, 5.628, 18.006], [1.345, 7.456, 23.458], [6.111, 4.059, 18.646], [1.163, 5.456, 17.602], [6.668, 2.371, 19.496], [8.355, 7.46, 23.47], [6.594, 4.976, 21.716], [1.62, 8.883, 19.657], [8.343, 0.844, 21.993], [1.344, 6.083, 21.991], [3.287, 1.413, 15.819], [4.838, 2.206, 23.476], [1.271, 6.175, 19.82], [4.85, 7.456, 23.468], [8.344, 4.654, 23.527], [10.094, 4.97, 21.706], [6.572, 6.447, 17.564], [6.6, 8.754, 23.098], [10.091, 3.5, 23.098], [1.346, 9.897, 23.513], [6.108, 9.293, 12.763], [10.302, 7.551, 19.468], [8.658, 4.311, 15.317], [3.252, 3.882, 14.036], [6.818, 7.143, 15.524], [1.292, 5.248, 15.719], [4.957, 5.005, 17.379], [1.264, 3.893, 14.421], [4.478, 3.158, 16.253], [5.848, 1.684, 12.637], [4.77, 0.383, 12.566], [6.073, 2.258, 11.238], [6.6, 1.951, 15.798], [5.123, 0.515, 16.102], [9.784, 3.34, 14.95], [5.976, 8.416, 14.432], [7.76, 3.889, 16.507], [0.485, 9.996, 16.159], [8.368, 1.041, 19.786]]}, "structure_after_r2SCAN": {"cell_angstrom": [10.5, 10.5, 29.0], "elements": "Si O Si O O O O O O Si O O O O Si Si O Si O Si O O O O Si O Si Si O O Si O O Si Si Si O O O Si O Si O O O Si Si Si Si O O O O O O O O O O O Si Si O O Si O O Si O O O O O O O Hf Hf O O Hf O O O Hf O O Hf O Hf O O Hf O Hf O O Hf Hf O O Hf O O Hf O O O O Hf Hf Hf O O O O O Hf O Hf O O O O O O O O Hf Hf O O O Hf Hf Hf O O O O O O Hf Hf O Sc Sc Be O Sc O Sc Sc O Be O O Sc O O O O O O", "tags": "0001010000110101000111100111100111110110010100100001100100011101111000111121211111212121212121111122121121212222111221222221121112212212122212221111111111111111111", "positions_angstrom": [[9.522, 5.212, 6.692], [1.116, 10.161, 7.903], [8.882, 2.516, 6.686], [1.426, 8.061, 10.004], [2.77, 6.05, 5.86], [6.998, 0.721, 13.006], [8.828, 3.955, 5.908], [6.67, 3.954, 9.258], [2.35, 8.626, 5.978], [1.227, 9.735, 6.313], [8.366, 7.66, 12.834], [9.072, 4.377, 10.419], [7.623, 1.512, 6.418], [4.099, 8.358, 10.268], [9.323, 7.994, 6.632], [3.416, 4.423, 9.418], [2.025, 3.406, 5.597], [4.542, 7.228, 9.143], [2.175, 1.933, 7.648], [2.645, 9.097, 10.398], [8.645, 1.234, 10.879], [0.873, 1.842, 9.86], [2.531, 1.809, 11.871], [5.944, 7.46, 8.324], [6.15, 8.318, 6.944], [2.416, 9.556, 11.936], [9.43, 4.011, 11.927], [10.351, 8.184, 9.633], [2.771, 0.027, 9.616], [8.635, 5.38, 8.06], [1.447, 2.0, 6.191], [7.678, 9.384, 10.919], [9.597, 0.918, 13.431], [7.91, 7.755, 11.258], [4.397, 3.908, 14.607], [1.549, 2.757, 11.031], [1.71, 0.561, 5.47], [4.236, 3.073, 9.564], [5.417, 2.763, 13.972], [3.375, 7.465, 6.428], [9.518, 6.581, 5.85], [8.37, 1.421, 12.496], [7.717, 8.217, 6.524], [4.275, 5.755, 9.771], [3.365, 7.484, 8.054], [2.111, 4.739, 6.574], [9.151, 6.554, 13.703], [8.258, 4.146, 9.035], [6.875, 0.624, 7.585], [3.033, 4.495, 7.869], [9.944, 7.774, 8.138], [6.389, 7.353, 11.294], [8.094, 5.809, 14.731], [5.924, 9.937, 7.037], [8.842, 2.826, 8.283], [10.042, 9.74, 9.967], [4.935, 7.755, 5.973], [0.576, 4.932, 7.072], [10.242, 9.147, 5.944], [10.249, 7.361, 14.52], [8.579, 10.402, 9.994], [5.773, 2.659, 9.73], [5.98, 1.523, 8.577], [9.264, 7.298, 10.486], [3.014, 0.423, 12.583], [0.392, 3.262, 12.084], [9.778, 5.335, 12.819], [1.67, 0.915, 8.8], [10.326, 1.927, 6.314], [8.086, 10.448, 8.43], [2.149, 4.14, 10.418], [2.58, 0.465, 14.122], [6.362, 1.317, 17.728], [9.434, 9.198, 18.337], [0.892, 4.668, 23.449], [9.853, 1.34, 15.361], [7.898, 6.113, 21.919], [7.947, 8.583, 16.24], [4.619, 1.063, 19.683], [7.924, 10.327, 17.543], [1.182, 2.274, 15.658], [0.702, 1.172, 19.719], [6.14, 2.277, 21.443], [9.571, 2.37, 19.33], [0.886, 2.225, 23.386], [2.609, 0.397, 17.487], [2.641, 3.52, 23.025], [1.047, 7.552, 17.479], [6.142, 3.527, 23.03], [7.921, 3.623, 19.584], [4.395, 9.919, 23.446], [0.778, 10.318, 18.275], [9.639, 7.52, 21.428], [2.568, 7.347, 19.237], [9.607, 1.222, 17.643], [4.044, 8.563, 18.52], [7.848, 4.976, 18.116], [9.942, 8.131, 16.288], [6.145, 10.247, 21.632], [7.898, 9.925, 23.443], [4.635, 10.433, 18.056], [2.645, 4.991, 21.634], [7.779, 6.514, 19.67], [5.964, 7.508, 19.254], [9.642, 10.246, 21.622], [9.98, 4.004, 18.206], [2.64, 2.27, 21.438], [6.415, 9.337, 18.511], [4.396, 0.862, 21.923], [9.645, 8.774, 23.012], [0.893, 0.859, 21.911], [9.634, 2.274, 21.432], [8.305, 3.072, 12.581], [7.904, 0.851, 15.75], [9.328, 6.402, 17.535], [7.894, 2.232, 23.395], [4.396, 6.11, 21.922], [5.015, 5.318, 15.171], [2.647, 8.772, 23.016], [6.156, 7.525, 21.437], [2.649, 7.519, 21.433], [2.647, 10.243, 21.625], [4.389, 4.671, 23.454], [4.401, 6.413, 19.827], [2.787, 5.622, 17.936], [0.895, 7.477, 23.381], [5.698, 4.074, 18.534], [0.78, 5.442, 17.557], [6.243, 2.398, 19.421], [7.905, 7.481, 23.394], [6.144, 4.998, 21.64], [1.206, 8.893, 19.579], [7.893, 0.866, 21.917], [0.894, 6.105, 21.915], [2.986, 1.398, 15.761], [4.388, 2.228, 23.399], [0.845, 6.19, 19.749], [4.4, 7.478, 23.392], [7.894, 4.676, 23.45], [9.644, 4.992, 21.629], [6.179, 6.463, 17.463], [6.15, 8.775, 23.022], [9.641, 3.521, 23.021], [0.896, 9.919, 23.436], [5.96, 9.234, 12.529], [9.87, 7.563, 19.399], [8.343, 4.289, 15.27], [2.947, 3.862, 13.947], [6.534, 7.124, 15.403], [0.958, 5.226, 15.68], [4.572, 5.023, 17.257], [0.967, 3.889, 14.37], [4.168, 3.149, 16.145], [5.692, 1.624, 12.578], [4.628, 0.343, 12.476], [6.008, 2.249, 11.22], [6.279, 1.976, 15.764], [4.799, 0.492, 16.063], [9.472, 3.323, 14.938], [5.769, 8.33, 14.169], [7.394, 3.886, 16.424], [0.166, 10.005, 16.13], [7.942, 1.062, 19.726]]}, "run_times": ["melt and quench of 2 cells with the learned potential PET-MAD, 64 runs (163 atoms): 2,626 to 5,977 s each on 4 vCPUs (AMD EPYC, Intel Xeon).", "r²SCAN relaxation, 128 runs (163 atoms): 97 to 1,027 s each on 16 vCPUs (AMD EPYC, Intel Xeon).", "HSE06 single point, 4 runs (163 atoms): 608 to 987 s each on 16 vCPUs (AMD EPYC, Intel Xeon)."]}